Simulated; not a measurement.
{"formula": "Nb3SI6Br", "space_group": "P3m1", "property": "one free layer's structure and bands, and the energy to peel it off the crystal", "method": {"name": "r²SCAN+rVV10", "program": "dft", "known_error": "In our tests its exfoliation energies lay within the wide scatter of measurements for three crystals and 35% under the one measurement for a fourth, the gaps of 11 monolayers were on average a fifth narrower than tunnelling spectra give on a substrate (which itself narrows them), and the ionisation energies of three dichalcogenides were within 0.15 eV of the usual values on a substrate, so that with the narrow gaps their affinities came out 0.4 to 0.6 eV too large, while wide-gap BN's ionisation energy was 1.5 eV too small."}, "notes": ["A layer's two faces differ, and the crystal's layers all point one way, so the free layer's energy includes that of the field across it, which the crystal lacks.", "The layer is polar, so its ionisation energies and affinities are for its lower face and then its upper one, by the heights in its structure.", "The layer's values leave out spin–orbit coupling, which can narrow a gap by several tenths of an eV, and move its edges, where they have I states.", "The shortest contact between the crystal's layers is S–I.", "The layer was relaxed with about 14 Å of vacuum between its images, keeping its symmetry, and wasn't tested for distortions or unstable vibrations. Its cell is converged to about 0.3% by its stress, with any steps made between relaxations in fixed cells.", "The space group and the ground state are the bulk crystal's, as are the sizes of the errors in the later notes, though their warnings about the method hold for the layer too."], "caution": "Some of these results are doubtful; see the notes after them.", "values": {"exfoliation_energy_meV_per_Å2": 18.0, "exfoliation_energy_meV_per_atom": 80, "layer_band_gap_eV": 0.83, "layer_gap_is_direct": true, "layer_valence_top_at": "Γ", "layer_conduction_bottom_at": "Γ", "layer_ionisation_energy_eV": [5.88, 5.01], "layer_electron_affinity_eV": [5.04, 4.17], "layer_step_in_vacuum_level_eV": 0.87, "layer_magnetic_order": "none", "layer_thickness_between_outermost_nuclei_Å": 3.57, "layer_strain_when_freed_percent": -0.2, "layer_spacing_in_the_crystal_Å": 6.79, "shortest_contact_between_layers_Å": 3.92}, "structure": {"free_layer": {"layer_group_in_its_standard_setting": "p3m1", "cell": {"a": 7.505, "b": 7.505, "gamma": 120.0}, "columns": ["element", "x", "y", "height_Å"], "atoms": [["Nb", 0.263, 0.1315, -0.1], ["Nb", 0.8685, 0.1315, -0.1], ["Nb", 0.8685, 0.737, -0.1], ["S", 0.0, 0.0, -1.784], ["I", 0.0058, 0.5029, -1.683], ["I", 0.4971, 0.5029, -1.683], ["I", 0.4971, 0.9942, -1.683], ["I", 0.1697, 0.3395, 1.784], ["I", 0.1697, 0.8303, 1.784], ["I", 0.6605, 0.8303, 1.784], ["Br", 0.6667, 0.3333, 1.177]], "relaxed_in": "r²SCAN+rVV10"}, "bulk_crystal": {"cell": {"a": 7.52, "c": 6.791}, "sites": [["Nb", "3d", 0.1311, 0.8689, 0], ["S", "1a", 0, 0, 0.2489], ["I", "3d", 0.5023, 0.4977, 0.2333], ["I", "3d", 0.8304, 0.1696, 0.7256], ["Br", "1b", "1/3", "2/3", 0.8113]], "relaxed_in": "r²SCAN+rVV10", "starting_structure": "a calculated one, made by putting other elements into a structure from the Materials Project or the Crystallography Open Database and relaxing it with the learned potential PET-OMat"}}, "ground_state": {"method": "r²SCAN+rVV10", "program": "dft", "energy_above_hull_meV_per_atom": 18, "magnetic_order": "none"}, "notes_on_the_results": {"notes": ["Where the edges lie is less sure than the gap, since other valleys may come close.", "The layer's gap in HSE06 isn't given, since that is set up only for a layer with a gap of its own whose two faces' vacuum levels differ by under 0.5 eV.", "In the DFT code's r²SCAN+rVV10, with no dipole correction, the layer's gap is 0.73 eV with spin–orbit coupling and 0.84 eV without. Without the dipole correction, the field of the layer's images can move both these results, so neither can be set against the 0.83 eV that it has with that correction.", "The gap with spin–orbit coupling isn't given as a value, since its run lacks a dipole correction.", "The remaining notes are on the crystal's structure and ground state.", "At its size, the gap in r²SCAN+rVV10 is typically 20 to 40% too narrow, by our tests, and can be under half the real one."]}, "run_times": {"this_property": ["r²SCAN+rVV10 single point, 7 runs (11 atoms): from 18 s to 46 s (both of those: 96 k-points) on 4 vCPUs (Intel Xeon), summing to 3.3 min.", "r²SCAN+rVV10 single point, 3 runs (11 atoms, 96 k-points): 12 to 21 s each on 16 vCPUs (Intel Xeon), summing to 46 s.", "r²SCAN+rVV10 relaxation in a fixed cell, 3 runs (11 atoms, 16 k-points, cell with vacuum): from 12 s (6 steps) to 19 s (4 steps) on 16 vCPUs (Intel Xeon), summing to 43 s.", "r²SCAN+rVV10 single point with band energies, 4 runs (11 atoms, 16 k-points, cell with vacuum): from 15 s (bands at 17 k-points) to 23 s (bands at 33 k-points) on 16 vCPUs (Intel Xeon), summing to 78 s.", "r²SCAN+rVV10+SOC single point with band energies, 2 runs (11 atoms, 36 k-points, cell with vacuum): 49 s (bands at 7 k-points) and 69 s (with a search for the band edges over many further k-points) on 16 vCPUs (Intel Xeon).", "Together these used 89 vCPU-minutes."]}}